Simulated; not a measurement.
{"formula": "Na2In2SiS6", "space_group": "Cc", "property": "relaxed structure and ground state", "method": {"name": "vdW-DF-cx", "program": "VASP 6.6.1", "in_general": "The crystal is relaxed with density functional theory in VASP, a plane-wave PAW code, using vdW-DF-cx, a nonlocal van der Waals functional, with spin. DFT starts from a learned potential's guess (PET-MAD or PET-OMat) where that lies near the starting structure, and from the starting structure too where the guess goes far. A few collinear magnetic orders are tried wherever a moment survives, and the relaxation keeps the starting symmetry unless such an order lowers it. All this is at 0 K, for perfectly ordered crystals, without zero-point energy, spin–orbit coupling or a Hubbard U. VASP gives the energies, forces and stresses, and our own optimiser moves the atoms and the cell, with the stress corrected for the finite cutoff."}, "structure": {"cell": {"a": 12.028, "b": 7.838, "c": 12.189, "beta": 108.36}, "sites": [["Na", "4a", 0, 0.0721, 0], ["Na", "4a", 0.2165, 0.3068, 0.6731], ["In", "4a", 0.0358, 0.4151, 0.3126], ["In", "4a", 0.3502, 0.0583, 0.0093], ["Si", "4a", 0.2912, 0.2206, 0.2555], ["S", "4a", 0.0165, 0.2774, 0.4858], ["S", "4a", 0.2145, 0.0028, 0.3089], ["S", "4a", 0.2172, 0.2514, 0.0729], ["S", "4a", 0.2512, 0.443, 0.3405], ["S", "4a", 0.4138, 0.2022, 0.6262], ["S", "4a", 0.4784, 0.2242, 0.3015]], "relaxed_in": "vdW-DF-cx", "starting_structure": "a measured one from the Crystallography Open Database", "before_relaxation": {"space_group": "Cc", "cell": {"a": 11.983, "b": 7.786, "c": 12.126, "beta": 108.15}, "sites": [["Na", "4a", 0, 0.0696, 0], ["Na", "4a", 0.2175, 0.3169, 0.661], ["In", "4a", 0.0348, 0.4168, 0.3085], ["In", "4a", 0.3516, 0.0585, 0.0054], ["Si", "4a", 0.2909, 0.22, 0.2539], ["S", "4a", 0.0159, 0.2791, 0.4813], ["S", "4a", 0.216, 0.0031, 0.3085], ["S", "4a", 0.2194, 0.2454, 0.0715], ["S", "4a", 0.2478, 0.4441, 0.3333], ["S", "4a", 0.4147, 0.1982, 0.623], ["S", "4a", 0.4765, 0.2237, 0.3024]]}}, "values": {"volume_Å3_per_atom": 24.79, "density_g_per_cm3": 3.02, "formation_energy_eV_per_atom": -0.869, "band_gap_eV": 2.31, "least_direct_gap_eV": 2.31, "magnetic_order": "none"}, "measured": ["Measured at an unlisted temperature: a = 11.983 Å, b = 7.786 Å, c = 12.126 Å and β = 108.15° (Yohannan and Vidyasagar, Journal of Solid State Chemistry, 2016; COD 1561502). The relaxed volume is 1.4% larger. In the measured cell, the relaxed fractional coordinates put every atom within 0.14 Å of its measured place."], "notes_on_the_results": {"notes": ["Relaxed Na₂In₂SiS₆: space group Cc, 22 atoms in the primitive cell, 24.79 Å³ per atom, 3.02 g/cm³", "Neighbours: Na1 has 5 S at 2.75 to 3.01 Å [distorted NaS₅ trigonal bipyramid]. Na2 has 4 S at 2.74 to 2.94 Å [NaS₄, with angles of 92 to 124°]. In1 and In2 have 4 S at 2.45 to 2.52 Å [InS₄ tetrahedron, angles 98 to 117°]. Si has 4 S (3 at 2.14 and 1 at 2.16 Å) [SiS₄ tetrahedron, angles 104 to 117°]. S1 and S5 have 2 In at 2.45 to 2.47 Å (100 to 102° apart) and 2 Na at 2.74 to 2.76 Å. S2, S3 and S6 have 1 Si at 2.14 Å, 1 In at 2.50 to 2.52 Å (Si–S–In 99 to 104°) and 1 Na at 2.84 to 2.94 Å. S4 has 1 Si at 2.16 Å, 1 In at 2.51 Å and 2 Na at 2.77 and 3.01 Å. The shortest In–Si distance is 3.53 Å, Na–Si 3.62 Å, In–In 3.76 Å and Na–In 3.83 Å.", "DFT ends in this structure both from the starting structure and from a learned potential's guess.", "Formation energy: −0.869 eV per atom, from bcc Na (space group Im-3m), tetragonal In (space group I4/mmm), Si (space group Fd-3m) and orthorhombic S₈ (space group Fddd).", "Magnetism: no moments survive from a start with parallel spins.", "Band gap (vdW-DF-cx): 2.31 eV, direct, at Γ."]}, "run_times": {"this_calculation": ["The learned potential PET-MAD, first guess at the structure, which DFT may not use (22 atoms): 13 s on 4 vCPUs (AMD EPYC).", "VASP, vdW-DF-cx single point, 3 runs (22 atoms): from 1.7 min to 2.7 min (both of those: 15 k-points, spin-polarised, light settings) on 32 vCPUs, summing to 6.6 min.", "The learned potential PET-OMat, finite-difference Hessian to precondition DFT's relaxation, 2 runs (22 atoms): 13 to 16 s each on 4 vCPUs (AMD EPYC).", "VASP, vdW-DF-cx relaxation, 2 runs (22 atoms, 5 steps): 4.1 min (15 k-points) and 4.9 min (9 k-points) on 32 vCPUs.", "VASP, vdW-DF-cx single point with band energies (22 atoms, 24 k-points, bands at 59 k-points): 5.6 min on 32 vCPUs (Intel Xeon).", "Together these used 11 vCPU-hours."]}}